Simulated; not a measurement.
{"formula": "Cu5S4", "space_group": "I-42m", "property": "relaxed structure and formation energy", "method": {"name": "r²SCAN", "program": "dft", "known_error": "On compounds other than oxides and halides in our tests, it missed measured formation enthalpies by 0.06 eV per atom and volumes by 1.6% on average. Its competing phases and elements may have used any of our builds. Put on one zero, their energies agreed within 0.13 meV per atom in nine of ten, but about one magnetic run in fifty ended in another state."}, "notes": ["A learned potential took the relaxation's first steps, and DFT finished it. No distortion of lower symmetry was looked for, except any that an order of spins or orbitals brings, so the crystal may be unstable against one.", "The hull is built from a list of measured and predicted phases of these elements, in the same method. Most of those were relaxed by a learned potential and then loosely by DFT, which in a few left the potential's cell as it was.", "In our tests the cohesive energies of 22 transition metals missed by 0.4 eV per atom on average, and a compound carries its elements' errors in proportion.", "The states at the Fermi level are averaged over about 0.1 eV.", "A label such as Cu1 counts that element's sites, in the structure's order.", "The formation energy is relative to fcc Cu and orthorhombic S₈.", "Our list of phases has no other structure of this formula, so none was compared."], "structure": {"cell": {"a": 5.278, "c": 10.567}, "sites": [["Cu", "2a", 0, 0, 0], ["Cu", "4c", 0, 0.5, 0], ["Cu", "4e", 0, 0, 0.2481], ["S", "8i", 0.2456, 0.2456, 0.373]], "relaxed_in": "r²SCAN", "before_relaxation": {"source": "a calculated one from the Alexandria database", "space_group": "I-42m", "cell": {"a": 5.318, "c": 10.658}, "sites": [["Cu", "2a", 0, 0, 0], ["Cu", "4c", 0, 0.5, 0], ["Cu", "4e", 0, 0, 0.2474], ["S", "8i", 0.2452, 0.2452, 0.3732]]}}, "values": {"formation_energy_eV_per_atom": -0.273, "energy_above_hull_meV_per_atom": 5, "cohesive_energy_eV_per_atom": 3.75, "band_gap_eV": 0.0, "states_at_fermi_level_per_eV_per_atom": 0.65, "unenhanced_sommerfeld_coefficient_mJ_per_K2_per_mol_of_atoms": 1.54, "density_g_per_cm3": 5.03, "volume_Å3_per_atom": 16.35, "magnetic_order": "none", "dimensions_of_bonding": 3, "is_polar": false, "nearest_neighbours_Å": {"Cu–S": 2.26}, "neighbours": {"Cu1": "4 S at 2.33 Å and 6 Cu (2 at 2.62 and 4 at 2.64 Å) [CuS₄ tetrahedron]", "Cu2": "4 S at 2.30 Å and 2 Cu at 2.64 Å [CuS₄ tetrahedron]", "Cu3": "4 S (2 at 2.26 and 2 at 2.29 Å) and 1 Cu at 2.62 Å [CuS₄ tetrahedron]", "S": "5 Cu at 2.26 to 2.33 Å"}, "lowest_mixture_of_other_formulas": [{"formula": "Cu3S2", "space_group": "P-42_1m", "share_of_atoms": 0.556, "formation_energy_eV_per_atom": -0.267, "structure_is_by_analogy": true}, {"formula": "CuS", "space_group": "R-3m", "share_of_atoms": 0.444, "formation_energy_eV_per_atom": -0.293, "structure_is_from": "our own calculations"}], "energy_above_that_mixture_meV_per_atom": 5}, "notes_on_the_results": {"notes": ["Through its 4 S, Cu1 shares edges with 6 Cu, and corners with 4 Cu (Cu–S–Cu 179°). Through its 4 S, Cu2 shares edges with 2 Cu, and corners with 12 Cu (Cu–S–Cu 108 to 111°). Through its 4 S, Cu3 shares an edge with 1 Cu, and corners with 14 Cu (Cu–S–Cu 108 to 179°).", "The CuS in the mixture lies 8 meV per atom below a measured form, which is in space group P6_3/mmc (COD 9009723).", "The relaxed crystal is itself among the listed phases, one from Alexandria.", "No lower state came from starting with parallel or opposed spins. The first, coarse run had moments, which died in the relaxation."]}, "run_times": {"relaxation_and_ground_state": ["The learned potential PET-MAD, first guess at the structure, which DFT may not use (9 atoms): 13 s on 4 vCPUs (AMD EPYC).", "r²SCAN single point, 10 runs: from 7 s (9 atoms, 245 k-points, spin-polarised, light settings) to 58 s (9 atoms, 600 k-points) on 4 vCPUs, summing to 3.6 min.", "r²SCAN single point, 3 runs (9 atoms, 245 k-points, spin-polarised, light settings): 4 to 7 s each on 16 vCPUs (AMD EPYC), summing to 15 s.", "r²SCAN relaxation (9 atoms, 245 k-points, spin-polarised, 4 steps): 8 s on 16 vCPUs (AMD EPYC).", "r²SCAN relaxation (9 atoms, 245 k-points, spin-polarised, 4 steps): 27 s on 4 vCPUs (Intel Xeon 6975P-C).", "r²SCAN single point with band energies (9 atoms, 288 k-points, bands at 153 k-points): 27 s on 4 vCPUs (Intel Xeon Platinum 8488C).", "Together these used 25 vCPU-minutes."]}}